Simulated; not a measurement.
{"formula": "Y2Te3", "space_group": "Fddd", "property": "refractive index and optical absorption", "method": {"name": "r²SCAN+rVV10 by independent particles, moved to HSE06's gap, without excitons, local fields, phonons or spin–orbit coupling", "program": "dft", "known_error": "In our tests on 54 crystals with direct gaps over 1.2 eV, it missed the refractive index measured below the gap by 3% on average, while Abbe numbers were about a quarter too high, and absorption near the edge was often only half the measured."}, "notes": ["If p, d or f levels of Te form a band edge, spin–orbit coupling mixes them, which can brighten a weak or forbidden transition, though not one that parity forbids, and can shrink the spread between polarisations.", "The onsets share the error of HSE06's gap. In our tests on 150 semiconductors to which it gave 1 to 4 eV, HSE06 missed the measured gap by 0.3 eV on average, and was up to about 1 eV too narrow in ionic ones.", "The remaining notes are on the crystal's structure and ground state.", "Without spin–orbit coupling, a narrow gap in r²SCAN+rVV10 of a compound of Sb, Te, Hg or Tl can be too wide as well as too narrow.", "With spin–orbit coupling a gap in r²SCAN+rVV10 is usually too narrow, so it needn't be nearer the real one than the gap without."], "caution": "Some of these results are doubtful; see the notes after them.", "values": {"refractive_index_at_long_wavelengths": 2.87, "electronic_permittivity": 8.23, "refractive_index_at_589_nm": 3.59, "refractive_index_at_589_nm_by_polarisation": {"along a": 3.63, "along b": 3.56, "along c": 3.57}, "birefringence_at_long_wavelengths": 0.008, "birefringence_at_589_nm": 0.071, "abbe_number": null, "onset_of_direct_absorption_at_1_per_μm_eV": 2.08, "onset_above_band_gap_eV": 0.91, "onset_of_direct_absorption_at_10_per_μm_eV": 2.34, "direct_absorption_at_589_nm_per_μm": 1.1, "efficiency_of_an_ideal_solar_cell_0.5_μm_thick_by_direct_absorption_percent": 11.4}, "structure": {"origin_choice": 2, "cell": {"a": 8.683, "b": 12.256, "c": 26.016}, "sites": [["Y", "16g", 0.125, 0.125, 0.042], ["Y", "16g", 0.125, 0.125, 0.3755], ["Te", "16e", 0.3774, 0.125, 0.125], ["Te", "32h", 0.1242, 0.3757, 0.2081]], "relaxed_in": "r²SCAN+rVV10", "starting_structure": "a calculated one from the Materials Project"}, "ground_state": {"method": "r²SCAN+rVV10", "program": "dft", "energy_above_hull_meV_per_atom": 0, "magnetic_order": "none"}, "notes_on_the_results": {"notes": ["Every transition is moved up by 0.31 eV, which makes the least direct gap 1.17 eV, as in HSE06. That is also its band gap.", "The transition across r²SCAN+rVV10's least direct gap, at Γ, is forbidden or nearly so: its Kane energy 2|p|²/m is under 0.01 eV. The first transition at that point whose mean Kane energy is 1 eV or more lies 1.10 eV higher.", "Direct absorption that is under 1 per μm, but can still matter in a thick piece, begins at the least direct gap of 1.17 eV.", "Some polarisation reaches 1 per μm at 1.90 eV, and at 2.21 eV all of them do, a spread of 0.31 eV. By axis, it is first reached at 1.90 eV along a, 2.21 eV along b and 2.21 eV along c.", "Up to 8 eV, the mean ε₂, smoothed, has peaks of 12 at 2.7 eV and 8.4 at 6.0 eV.", "Light of 589 nm lies above the direct gap, so the index there is the real part of a complex one, which we haven't tested and which can change fast with the wavelength. The mean index rises by 0.9370 from 656 to 486 nm, for an Abbe number of 2.8, which doesn't count, since the crystal absorbs at or near those wavelengths.", "Sunlight (AM1.5G) offers 41.3 mA/cm² above the band gap of 1.17 eV, of which a film 500 nm thick on a mirror, with no reflection at its front, absorbs 14.6. With only the radiative loss of a perfect absorber with that gap, a film's efficiency would be 11.4%.", "Spin–orbit coupling, which is left out, narrows the least direct gap by 0.32 eV, and may move the onsets by as much. The absorption at 589 nm could then be much stronger. A solar cell's efficiency could be far from this one.", "The remaining notes are on the crystal's structure and ground state.", "The ground state's band edges weren't searched for again with spin–orbit coupling, so its gap with that may be too wide."]}, "run_times": {"this_property": ["HSE06 single point with band energies (20 atoms, 25 k-points, bands at 1 k-point): 47 s on 32 vCPUs (AMD EPYC).", "r²SCAN+rVV10 single point with independent-particle optics, 2 runs (20 atoms, 48 k-points): 30 s (1 k-point for the optics, 74 empty bands) and 14 min (158 empty bands) on 16 vCPUs (AMD EPYC).", "Together these used 4.2 vCPU-hours."]}}